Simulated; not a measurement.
{"formula": "RuIr2", "space_group": "P-3m1", "property": "optical response and colour of a metal", "method": {"name": "r²SCAN", "program": "dft", "known_error": "In our tests on 21 metals, its reflectance near 633 nm missed the measured one by 4 percentage points in the median, but by 19 to 28 in copper, TiN and AuAl₂, and in an earlier test by 38 in VN."}, "notes": ["The spectrum is that of independent particles, without local fields or spin–orbit coupling. The free electrons' damping isn't calculated, but taken as 0.1 eV. The transitions between bands are smeared by 0.1 eV, and their lifetimes, which would smooth peaks and dips, are left out.", "A reflectance is a flat surface's at normal incidence, and the colour is that of its mirror reflection in daylight. They and ε are means over polarisations. The film is free-standing and has that mean ε, and the sunlight is AM1.5G. The sphere is far smaller than the wavelength, and a value for a range is a mean over photon energy.", "The lowest plasmon is taken as the first energy at which ε₁ rises through zero with an ε₂ under 2, or under 5 if that zero is sharp."], "values": {"unscreened_plasma_energy_of_free_electrons_eV": 9.62, "least_unscreened_plasma_energy_over_polarisations_eV": 8.51, "polarisation_of_plasmon_and_onset": "across c", "lowest_plasmon_eV": null, "interband_onset_eV": null, "reflectance_percent": {"450 nm": 75, "550 nm": 76, "633 nm": 76, "650 nm": 77}, "permittivity_at_633_nm": {"ε1": -27, "ε2": 42}, "interband_ε2": {"0.5 eV": 128, "0.75 eV": 78, "1 eV": 58, "1.25 eV": 47, "1.5 eV": 46, "2 eV": 40, "3 eV": 21, "5 eV": 5.8}, "plasmonic_quality_−ε1/ε2_at_633_nm": 0.64, "colour_CIELAB": {"L*": 90, "a*": 0, "b*": 1, "C*": 1}, "sunlight_absorbed_by_an_opaque_piece_percent": 20, "daylight_through_a_10_nm_film_percent": 8, "width_of_hyperbolic_range_eV": 0.0, "absorption_of_a_small_sphere_in_water_um2_per_um3": {"400 to 700 nm": 6.6, "700 to 1350 nm": 1.9}, "mean_interband_ε2_from_800_to_2500_nm": 66}, "structure": {"cell": {"a": 2.701, "c": 6.635}, "sites": [["Ru", "1a", 0, 0, 0], ["Ir", "2d", "1/3", "2/3", 0.328]], "relaxed_in": "r²SCAN", "starting_structure": "a calculated one from the Alexandria database"}, "ground_state": {"method": "r²SCAN", "program": "dft", "energy_above_hull_meV_per_atom": 23, "magnetic_order": "none"}, "notes_on_the_results": {"notes": ["The free electrons' plasma energy is 9.62 eV (10.1 across c and 8.5 along c). The plasmon is given for light polarised across c, where the crystal conducts best. That polarisation's ε₁ first rises through zero at 9.18 eV, but with an ε₂ of 3.0 that is too damped to count as a plasmon. With such a loss a zero counts only if its width is under a fifth of its energy, and this one's width is 6.07 eV. That polarisation has no plasmon up to 24 eV.", "For light polarised across c, the ε₂ of the transitions between bands is already over 1 at 0.3 eV, the lowest energy that is looked at, so no onset is given.", "The absorption of a small sphere of it in water has no strong, clear peak between 0.5 and 5 eV, but rises to 35 μm² per μm³ by 5 eV. The sphere's plasmon needs ε₁ near −3.5 and a small ε₂."]}, "run_times": {"this_property": ["r²SCAN single point with independent-particle optics (3 atoms, 1,701 k-points, 57 bands, k·p interpolation between the k-points): 69 s on 4 vCPUs (Intel Xeon)."]}}